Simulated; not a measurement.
{"formula": "La4AuGaN", "space_group": "Cmcm", "property": "Mössbauer parameters", "of": {"nucleus": "197Au"}, "method": {"name": "r²SCAN", "program": "dft", "known_error": "Those of linear gold(I) were 11 to 38% too small, and those of square-planar gold(III) up to 1.9 mm/s off, most of all where the measured one is near zero."}, "notes": ["Spin–orbit coupling is left out, which can move the gradients at and beside Au. In our tests it moved some heavy elements' by next to nothing, and Bi's in Bi₂Se₃ by over half.", "The line was fitted to shifts from −1.47 to +2.45 mm/s, so one outside that range may be further off."], "values": {"sites": {"Au": {"isomer_shift_mm_per_s": null, "quadrupole_splitting_mm_per_s": 4.28, "Vzz_1e21_V_per_m2": 40.3, "asymmetry": 0.02, "Vzz_axis": "along b (towards a neighbouring La)"}}}, "structure": {"cell": {"a": 7.186, "b": 15.12, "c": 7.178}, "sites": [["La", "4c", 0, 0.0703, 0.25], ["La", "4c", 0, 0.4231, 0.25], ["La", "8d", 0.25, 0.25, 0], ["Au", "4c", 0, 0.8797, 0.25], ["Ga", "4c", 0, 0.6244, 0.25], ["N", "4c", 0, 0.2574, 0.25]], "relaxed_in": "r²SCAN", "starting_structure": "a calculated one from the Alexandria database"}, "ground_state": {"method": "r²SCAN", "program": "dft", "energy_above_hull_meV_per_atom": 67, "magnetic_order": "none"}, "notes_on_the_results": {"notes": ["The parameters are for atoms at rest. Velocities are for the γ ray of 77.3 keV. The splitting has the sign of eQVzz, for the ground level's tabulated quadrupole moment Q of +547 mb (Stone, IAEA, INDC(NDS)-0833, 2021).", "At Au the isomer shift comes out as +6.93 mm/s.", "By Löwdin's projections in the DFT code, Au's d orbitals hold 9.55 electrons, and dxy + dx²−y² − (dxz + dyz)/2 − dz² is +0.04, with z along the axis of Vzz. These counts move charge from anions to cations, so they compare only between sites with like neighbours, and to about 0.03 electron. A positive imbalance makes Vzz more positive, but uneven p orbitals, which aren't counted, often outweigh it.", "The isomer shift is against a source in Pt, from the density at the nucleus by a straight line that is fitted to the measured shifts of 12 sites. It misses those by nearly a fifth of their range, so the shift isn't given as a value."]}, "run_times": {"this_property": ["r²SCAN single point with electric field gradients (14 atoms, 504 k-points): 82 s on 4 vCPUs (Intel Xeon).", "r²SCAN single point with electric field gradients on a coarser k-mesh as a check (14 atoms, 256 k-points): 2.2 min on 4 vCPUs (Intel Xeon).", "r²SCAN single point (14 atoms, 256 k-points): 16 s on 16 vCPUs (AMD EPYC).", "Together these used 19 vCPU-minutes."]}}